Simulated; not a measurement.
{"formula": "CrPdPt6", "space_group": "P4/mmm", "property": "magnetic moments under pressure", "method": {"name": "r²SCAN, from cells of slightly less and more volume with the shape and atoms relaxed, at 0 K", "program": "dft", "known_error": "In our tests of r²SCAN on three strongly magnetic metals, the net moment's fall with pressure was within 12% of the measured one in two of them, but three times too small in YFe₂, and in 29 crystals whose d ln m/d ln V was 1 or more, another meta-GGA found no magnetic order in half, and typically differed by a factor of two in the rest."}, "notes": ["The values leave out spin–orbit coupling.", "The remaining notes are on the crystal's structure and ground state.", "r²SCAN can give a metal moments that are too large, or that the real one lacks, and can choose the wrong order."], "values": {"log_moment_slope_with_log_volume": 0.97, "hydrostatic_bulk_modulus_GPa": 242}, "structure": {"cell": {"a": 3.91, "c": 7.836}, "sites": [["Cr", "1a", 0, 0, 0], ["Pd", "1b", 0, 0, 0.5], ["Pt", "1c", 0.5, 0.5, 0], ["Pt", "1d", 0.5, 0.5, 0.5], ["Pt", "4i", 0, 0.5, 0.243]], "relaxed_in": "r²SCAN", "starting_structure": "a calculated one from the Open Quantum Materials Database"}, "ground_state": {"method": "r²SCAN", "program": "dft", "energy_above_hull_meV_per_atom": 0, "magnetic_order": "antiferromagnetic"}, "notes_on_the_results": {"notes": ["With 2% less and more volume (steps of 0.02 in ln V), and the shape and atoms relaxed, in the same magnetic order, the pressure changes by +5.10 and −4.58 GPa, which is a bulk modulus of 242 GPa. Each 1% of volume changes a by 0.33% and c by 0.34%.", "The integral of the spin density's size, which is 0.45 μB per atom, changes by −1.97% when squeezed and by +1.91% when stretched, so d ln m/d ln V is 0.97."]}, "run_times": {"this_property": ["r²SCAN relaxation in a fixed cell, 7 runs (16 atoms, 392 k-points, spin-polarised): from 26 s (1 step) to 38 s (3 steps) on 16 vCPUs (AMD EPYC), summing to 3.5 min."]}}